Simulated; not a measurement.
{"material": "amorphous SiO₂/largely crystalline HfO₂ with an oxide layer of Sm, at 3.6×10¹⁴ cations/cm²", "family": "thinner and thicker dipole layers between amorphous silica and largely crystalline hafnia", "design": {"dopant": "Sm", "codopant": null, "share": 50, "cations": 4}, "added_cations_1e14_per_cm2": {"Sm": 3.63}, "method": "Learned potentials made this structure. NEP89 quenched the two films, and PET-MAD relaxed them, and then, with every mass set to 25 u, melted the middle of the stack at 5000 K, held it at 3200 K for 4.5 ps, cooled it to 1400 K in 9 ps and then to 100 K, and relaxed it. r²SCAN in our DFT code at 500 eV (PAW, Γ point, dipole correction) then relaxed it for up to 12 steps, towards 0.12 eV/Å. Atoms tagged 0 stayed where the potentials put them, and those tagged 2 moved as one body. The undoped stacks' and crystalline oxides' values were calculated beforehand in our DFT code, with the same PAW files. A threshold shift is the vacuum step of a blank, which is the same stack with a layer of HfO₂, less this stack's. The learned potential is poor for open 4f shells, so it melted Y in place of Sm, and only the DFT relaxation tells the two apart. There Sm is trivalent, with its 4f electrons held in the core, so their levels are left out of the gap. The blank's layer has as many cations as this one. What HSE06 adds to the blank is taken from a blank with eight. No cell was tested for whether bonds still join the silica to the hafnia.", "check_against_measurements": "At this dose the method failed its check. With La, Al and Y, mean shifts from the blank were 0.165 V off, where predicting no shift gives 0.166, though the three came out in the measured order. From the stack with no layer, which wasn't the check's zero, they were 0.05 V off. The measured values were interpolated or scaled from other doses, and the other elements and quantities are unchecked at this one. No measured shift was compared for Sm.", "limits": "There is no silicon channel, gate metal or fixed charge, and the layer was put at the interface by hand. The potentials have no explicit long-range electrostatics. PET-MAD's energies favour large dipoles more than r²SCAN's do, so it probably exaggerates differences between layers. The slab's free faces can set its gap. The melt's height is fixed by an assumed volume for each oxide, which the added thickness mostly repeats.", "note": "This is one small glass. Its step scatters from glass to glass by 0.6 to 1.2 V, depending on the layer, so only the mean of many is a prediction. A state's shares are as our DFT code divides it among the atoms, and another division would give other shares.", "caution": "Some of these results are doubtful; see the notes after them.", "zero_of_the_shifts": "The blank only adds HfO₂ to HfO₂, which should shift nothing, yet its vacuum step lies 0.21 ± 0.05 V from that of the stack with no layer, for an unknown cause. So the zero of these shifts is unsure by about that much, and those from the blank were mostly more negative than the measured ones.", "threshold_shift_of_all_cells_V": {"mean": -0.344, "standard_error": 0.074, "cells": 128, "mean_from_the_stack_with_no_layer": -0.13}, "r2SCAN": {"vacuum_step_hafnia_less_silica_eV": -1.775, "slab_gap_eV": 3.756, "highest_filled_state_shares": {"O": 0.95, "Si": 0.02, "Hf": 0.01, "Sm": 0.01}, "lowest_empty_state_shares": {"O": 0.4, "Si": 0.0, "Hf": 0.6, "Sm": 0.0}, "threshold_shift_V": -0.111, "largest_force_left_eV_per_angstrom": 0.195, "dopants": {"Sm": {"effective_coordination_number": 5.52, "oxygen_bond_angstrom": 2.327, "share_of_its_oxygens_on_Si": 0.74, "share_of_its_oxygens_on_Hf": 0.47}}, "Si_O_Si_bridges": 40, "oxygens_on_one_Si": 16, "O_O_bonds": 0}, "structure_from_the_learned_potentials": {"cell_angstrom": [10.5, 10.5, 29.0], "elements": "O O Si O Si Si Si O O O O Si O O O O O O O Si O Si O Si O Si Si O O Si O Si O O O O O Si O O Si O Si Si O O Si O O O O Si Si O O O Si O Si O O O O O O O O Si O Si Si O Hf O O Hf O Hf O O Hf O Hf O O O O O Hf Hf O O Hf O O O O Hf O O Hf O O O O O O O Hf Hf O O O O Hf O Hf O Hf Hf O O Hf Hf Hf O O Hf O O Hf O Hf O O O O Hf O Hf O O O O Sm O O O O Sm O Sm O Sm", "tags": "0111000110110110100101010110110110111100010001011111101100011000100111012211111112222121122112112121121111221221212222211222112122222111221121211111111111", "positions_angstrom": [[1.367, 3.552, 9.426], [9.812, 2.827, 10.947], [6.866, 4.857, 9.949], [4.538, 5.202, 15.873], [2.68, 0.043, 7.631], [1.785, 3.06, 7.93], [7.221, 2.867, 6.315], [4.5, 9.475, 13.526], [8.994, 9.325, 11.483], [1.906, 1.447, 7.863], [10.404, 1.548, 13.959], [5.044, 8.573, 12.283], [5.672, 4.278, 9.018], [10.371, 9.274, 17.693], [6.163, 5.727, 11.144], [3.459, 10.0, 8.977], [3.42, 2.972, 14.95], [0.466, 3.497, 7.004], [2.461, 7.602, 8.956], [2.973, 1.419, 15.163], [6.526, 1.433, 5.913], [10.407, 8.2, 16.325], [8.234, 2.994, 7.667], [7.627, 10.024, 10.947], [9.153, 5.465, 6.937], [5.858, 5.651, 12.74], [6.572, 8.153, 16.459], [6.089, 9.77, 7.147], [7.837, 1.074, 11.419], [5.45, 10.369, 14.532], [8.081, 5.749, 9.255], [0.156, 9.322, 11.313], [0.789, 5.125, 11.32], [5.876, 3.805, 6.528], [9.788, 5.203, 13.806], [0.736, 8.162, 12.202], [6.415, 9.252, 11.737], [0.765, 3.595, 10.936], [10.291, 7.312, 8.25], [7.688, 7.738, 7.725], [4.943, 3.433, 7.838], [7.592, 6.932, 16.399], [8.811, 6.591, 8.058], [9.366, 3.856, 6.784], [3.839, 0.305, 6.483], [3.921, 8.434, 11.123], [5.399, 0.698, 6.88], [2.738, 5.652, 14.187], [8.241, 3.112, 13.143], [5.225, 7.137, 13.043], [7.19, 5.493, 13.622], [8.399, 4.502, 14.052], [8.346, 2.634, 11.574], [5.242, 8.067, 8.937], [7.388, 3.545, 10.691], [1.724, 1.187, 16.191], [3.756, 8.474, 9.509], [8.5, 3.417, 5.395], [6.584, 8.789, 8.315], [6.528, 0.819, 13.918], [1.332, 8.008, 15.61], [1.533, 9.385, 7.334], [3.312, 3.668, 7.628], [7.314, 9.8, 9.364], [5.149, 7.521, 16.809], [0.505, 9.265, 9.727], [5.182, 1.82, 8.07], [1.134, 1.374, 12.888], [2.458, 0.91, 13.713], [3.837, 4.492, 14.576], [1.046, 8.33, 8.513], [0.678, 0.264, 11.818], [8.419, 9.671, 22.071], [4.921, 0.607, 23.598], [8.39, 1.648, 19.591], [1.564, 0.332, 18.212], [1.371, 9.403, 19.864], [4.761, 5.409, 17.945], [8.457, 9.376, 19.856], [5.04, 9.422, 19.908], [10.116, 2.829, 19.55], [10.167, 5.539, 21.789], [1.415, 4.42, 22.075], [3.169, 0.283, 21.786], [3.168, 5.53, 21.78], [10.279, 1.429, 17.982], [10.169, 0.288, 21.778], [3.193, 4.161, 18.05], [1.368, 5.218, 17.956], [6.669, 7.006, 23.171], [1.417, 0.605, 23.599], [1.203, 4.38, 16.236], [4.913, 0.287, 18.401], [1.414, 3.047, 23.549], [2.933, 6.636, 17.702], [8.633, 1.03, 16.157], [4.914, 3.049, 23.553], [8.396, 5.401, 17.394], [3.167, 3.005, 21.593], [10.194, 6.81, 17.302], [6.697, 2.938, 19.477], [8.416, 5.859, 23.605], [6.871, 9.164, 17.784], [1.477, 1.645, 19.745], [3.186, 9.409, 17.989], [9.934, 4.156, 18.01], [10.168, 8.262, 21.592], [6.668, 8.26, 21.588], [6.716, 8.013, 19.573], [10.169, 7.009, 23.177], [4.918, 5.857, 23.594], [1.262, 6.878, 19.525], [10.169, 3.012, 21.591], [8.376, 4.087, 20.031], [3.169, 7.004, 23.168], [3.168, 8.256, 21.584], [10.17, 1.755, 23.173], [6.67, 0.288, 21.781], [6.669, 1.753, 23.176], [3.209, 2.822, 19.547], [9.323, 8.794, 15.324], [8.42, 0.605, 23.599], [1.418, 9.67, 22.07], [3.169, 1.754, 23.177], [10.117, 8.004, 19.396], [4.942, 4.197, 19.887], [8.418, 8.301, 23.544], [3.045, 7.972, 19.375], [4.918, 8.298, 23.542], [8.42, 3.047, 23.546], [4.918, 4.416, 22.074], [6.669, 5.535, 21.783], [8.419, 4.422, 22.076], [6.576, 1.342, 17.939], [4.981, 1.665, 19.868], [6.652, 4.507, 17.966], [1.42, 8.299, 23.543], [4.92, 9.67, 22.07], [4.329, 0.505, 15.583], [8.413, 0.381, 18.008], [1.42, 5.858, 23.6], [1.574, 2.715, 12.072], [6.663, 3.008, 21.595], [8.317, 6.843, 19.15], [10.376, 2.683, 15.98], [3.326, 1.419, 18.063], [6.431, 9.214, 15.246], [4.832, 4.506, 13.262], [8.442, 4.177, 15.682], [3.341, 7.292, 15.592], [1.363, 4.159, 19.854], [0.905, 6.245, 13.059], [4.987, 6.904, 19.393], [8.589, 0.113, 14.286]]}, "structure_after_r2SCAN": {"cell_angstrom": [10.5, 10.5, 29.0], "elements": "O O Si O Si Si Si O O O O Si O O O O O O O Si O Si O Si O Si Si O O Si O Si O O O O O Si O O Si O Si Si O O Si O O O O Si Si O O O Si O Si O O O O O O O O Si O Si Si O Hf O O Hf O Hf O O Hf O Hf O O O O O Hf Hf O O Hf O O O O Hf O O Hf O O O O O O O Hf Hf O O O O Hf O Hf O Hf Hf O O Hf Hf Hf O O Hf O O Hf O Hf O O O O Hf O Hf O O O O Sm O O O O Sm O Sm O Sm", "tags": "0111000110110110100101010110110110111100010001011111101100011000100111012211111112222121122112112121121111221221212222211222112122222111221121211111111111", "positions_angstrom": [[1.367, 3.552, 9.426], [9.82, 2.951, 11.005], [6.855, 4.894, 9.922], [4.656, 5.493, 15.685], [2.68, 0.043, 7.631], [1.785, 3.06, 7.93], [7.221, 2.867, 6.315], [4.486, 9.48, 13.523], [9.022, 9.368, 11.476], [1.906, 1.447, 7.863], [10.548, 1.679, 13.777], [5.106, 8.63, 12.249], [5.672, 4.278, 9.018], [10.549, 9.652, 17.408], [6.163, 5.864, 11.032], [3.459, 10.0, 8.977], [3.512, 3.204, 14.778], [0.466, 3.497, 7.004], [2.461, 7.602, 8.956], [3.092, 1.645, 14.985], [6.526, 1.433, 5.913], [10.517, 8.536, 16.1], [8.234, 2.994, 7.667], [7.672, 10.064, 10.913], [9.153, 5.465, 6.937], [6.078, 5.781, 12.641], [6.761, 8.44, 16.233], [6.089, 9.77, 7.147], [7.924, 1.117, 11.342], [5.466, 10.548, 14.353], [8.081, 5.749, 9.255], [0.185, 9.303, 11.314], [0.841, 5.196, 11.36], [5.876, 3.805, 6.528], [9.976, 4.611, 13.79], [0.71, 8.121, 12.198], [6.442, 9.369, 11.736], [0.797, 3.68, 10.936], [10.291, 7.312, 8.25], [7.688, 7.738, 7.725], [4.943, 3.433, 7.838], [7.746, 7.192, 16.231], [8.811, 6.591, 8.058], [9.366, 3.856, 6.784], [3.839, 0.305, 6.483], [3.958, 8.448, 11.127], [5.399, 0.698, 6.88], [3.023, 5.833, 13.823], [8.111, 3.034, 13.154], [5.435, 7.241, 13.042], [7.547, 5.64, 13.305], [8.404, 4.447, 13.997], [8.342, 2.693, 11.556], [5.242, 8.067, 8.937], [7.358, 3.612, 10.723], [1.811, 1.497, 15.963], [3.756, 8.474, 9.509], [8.5, 3.417, 5.395], [6.584, 8.789, 8.315], [6.384, 1.039, 13.6], [1.4, 8.223, 15.341], [1.533, 9.385, 7.334], [3.312, 3.668, 7.628], [7.314, 9.8, 9.364], [5.326, 7.827, 16.606], [0.505, 9.265, 9.727], [5.182, 1.82, 8.07], [1.265, 1.412, 12.75], [2.635, 1.024, 13.566], [4.039, 4.699, 14.407], [1.046, 8.33, 8.513], [0.786, 0.23, 11.778], [8.51, 10.17, 21.771], [5.012, 1.105, 23.298], [8.456, 2.139, 19.325], [1.63, 0.75, 17.974], [1.449, 9.866, 19.603], [4.83, 5.836, 17.732], [8.569, 9.856, 19.565], [5.155, 9.908, 19.604], [10.232, 3.246, 19.259], [10.258, 6.038, 21.49], [1.506, 4.918, 21.775], [3.26, 0.782, 21.487], [3.259, 6.029, 21.48], [10.349, 1.798, 17.756], [10.26, 0.787, 21.479], [3.238, 4.594, 17.755], [1.472, 5.723, 17.668], [6.76, 7.505, 22.872], [1.508, 1.104, 23.3], [1.328, 5.102, 15.835], [4.963, 0.748, 18.085], [1.506, 3.546, 23.249], [3.071, 7.092, 17.465], [8.69, 1.388, 15.908], [5.005, 3.547, 23.253], [8.473, 5.716, 17.388], [3.258, 3.503, 21.293], [10.278, 7.211, 17.148], [6.752, 3.34, 19.188], [8.507, 6.357, 23.306], [7.043, 9.532, 17.486], [1.555, 2.104, 19.492], [3.274, 9.849, 17.73], [10.146, 4.524, 17.677], [10.259, 8.76, 21.292], [6.759, 8.759, 21.289], [6.786, 8.468, 19.295], [10.26, 7.508, 22.878], [5.009, 6.356, 23.294], [1.376, 7.34, 19.272], [10.26, 3.511, 21.292], [8.485, 4.625, 19.622], [3.26, 7.502, 22.868], [3.259, 8.755, 21.284], [10.261, 2.254, 22.873], [6.761, 0.786, 21.482], [6.76, 2.252, 22.877], [3.27, 3.286, 19.262], [9.376, 9.052, 15.126], [8.511, 1.104, 23.299], [1.509, 10.169, 21.771], [3.26, 2.252, 22.877], [10.219, 8.45, 19.134], [4.979, 4.669, 19.622], [8.509, 8.799, 23.245], [3.154, 8.42, 19.104], [5.009, 8.797, 23.242], [8.511, 3.546, 23.247], [5.009, 4.914, 21.774], [6.76, 6.034, 21.483], [8.51, 4.921, 21.777], [6.648, 1.764, 17.667], [5.049, 2.132, 19.568], [6.669, 4.882, 17.749], [1.512, 8.798, 23.244], [5.011, 10.168, 21.771], [4.425, 0.715, 15.476], [8.482, 0.813, 17.753], [1.512, 6.356, 23.301], [1.693, 2.731, 11.919], [6.754, 3.507, 21.296], [8.392, 7.293, 18.954], [10.545, 3.163, 15.62], [3.38, 1.876, 17.793], [6.572, 9.475, 14.995], [5.179, 4.581, 13.237], [8.334, 4.426, 15.63], [3.53, 7.637, 15.204], [1.452, 4.63, 19.59], [0.885, 6.225, 13.27], [5.074, 7.362, 19.182], [8.593, 0.391, 14.014]]}, "notes_on_the_results": {"known_limit": "Where our DFT code holds a lanthanide's 4f shell in the core, it uses pslibrary's PAW files with an added f projector. That projector was set by agreement with VASP, so a repeat in VASP isn't wholly independent. "}, "run_times": ["melt and quench of 2 cells with the learned potential PET-MAD, 64 runs (154 atoms): 2,962 to 6,970 s each on 4 vCPUs (AMD EPYC).", "r²SCAN relaxation in our DFT code, 128 runs (154 atoms): 125 to 928 s each on 16 vCPUs (AMD EPYC, Intel Xeon).", "HSE06 single point in our DFT code, 4 runs (154 atoms): 391 to 704 s each on 16 vCPUs (AMD EPYC, Intel Xeon)."]}